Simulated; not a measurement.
{"formula": "MgHgCd2Se4", "space_group": "I-42m", "property": "point defect", "of": {"defect": "Fe on Mg's site"}, "method": {"name": "HSE06 supercell at one k-point, with the atoms held where r²SCAN+rVV10 left them after a search in PBEsol, and corrected for its size", "program": "VASP 6.6.1, with our DFT code for the band gap and the permittivities, and pydefect 0.10.1 for the correction", "known_error": "Twelve levels of V to Ni in five semiconductors, none an oxide or halide, lay 0.2 eV too near the valence band on average and up to 0.75."}, "notes": ["Charges from +4 to −2 were calculated, in a supercell of 48 atoms whose images lie 11.3 Å apart. There, at one k-point, VASP relaxed 31 defect structures with PBEsol, and then, with r²SCAN+rVV10, the best at each charge that the defect held. A relaxation stops, often at its first step in the second functional, once it is predicted to gain under 4 meV more in the first or 8 meV in the second, and that gain is counted. One that runs out of steps may have up to 50 meV left. The size correction (after Kumagai and Oba) uses a static permittivity of 10.7 to 11.7 by axis.", "Where Fe has a partly filled d or f shell, its levels are less sure, since its structures and spins are r²SCAN's, and a hybrid too can misplace such a shell.", "An electron that might trap itself beside it wasn't sought. Only the nearest neighbours are listed, so longer bonds may be left out.", "The remaining notes are on the crystal's structure and ground state.", "Without spin–orbit coupling, a narrow gap in r²SCAN+rVV10 of a compound of Sb, Te, Hg or Tl can be too wide as well as too narrow.", "With spin–orbit coupling a gap in r²SCAN+rVV10 is usually too narrow, so it needn't be nearer the real one than the gap without."], "structure": {"cell": {"a": 6.058, "c": 12.169}, "sites": [["Mg", "2a", 0, 0, 0], ["Hg", "2b", 0, 0, 0.5], ["Cd", "4d", 0, 0.5, 0.25], ["Se", "8i", 0.2423, 0.2423, 0.1232]], "relaxed_in": "r²SCAN+rVV10", "starting_structure": "a calculated one from the Alexandria database"}, "values": {"host_band_gap_eV": 1.61, "stable_charges": [1, 0], "transition_levels": [{"charges": "+1/0", "above_valence_band_eV": 0.54, "below_conduction_band_eV": 1.06}]}, "ground_state": {"method": "r²SCAN+rVV10", "program": "our DFT code", "energy_above_hull_meV_per_atom": 18, "magnetic_order": "none"}, "notes_on_the_results": {"notes": ["VASP then ran HSE06 on two of the defect's structures and on the perfect cell, with the atoms held. Those are the states that were stable in r²SCAN or might become so, and the hybrid hasn't tested any other charge. The valence-band top is the perfect cell's highest level, moved by r²SCAN's step from its k-point to the true top, and the gap of 1.6 eV is HSE06's by our DFT code. These values leave out spin–orbit coupling, which narrows the ground state's gap by 0.10 eV.", "As the Fermi level rises through the gap, the defect's charge goes from +1 to 0. (+1/0) lies 0.54 eV above the valence-band top and 1.06 eV below the conduction-band bottom. No negative state was found to be stable in the gap.", "Counting from the valence-band top, the study from r²SCAN+rVV10's energies, in the same gap, has (+1/0) at 0.96 eV.", "At a charge of 0, with four unpaired electrons and 96% of the atoms' spin on one Fe, it has 4 Se at 2.45 Å, where Mg had 4 Se at 2.56 Å. At a charge of +1, with five unpaired electrons and 86% of the atoms' spin on one Fe, it has 4 Se at 2.42 Å, where Mg had 4 Se at 2.56 Å."]}, "run_times": {"this_property": ["Our DFT code, r²SCAN single point, 2 runs (8 atoms): 10 s (75 k-points) and 16 s (200 k-points) on 4 vCPUs (Intel Xeon).", "Our DFT code, r²SCAN single point with band energies, 3 runs (8 atoms, 75 k-points): from 11 s (bands at 3 k-points) to 28 s (bands at 49 k-points) on 4 vCPUs (Intel Xeon), summing to 54 s.", "Our DFT code, HSE06 single point (8 atoms, 75 k-points): 32 s on 16 vCPUs (Intel Xeon).", "Our DFT code, r²SCAN DFPT Γ-point phonons, permittivity and Born charges with their ground state (8 atoms, 5×5×5 k-mesh, 10×10×10 k-mesh for the field's response in a reduced basis): 21 min on 16 vCPUs (Intel Xeon).", "pydefect, finite-size charge corrections, 35 runs: 2 to 3 s each on 4 vCPUs (AMD EPYC), summing to 73 s.", "Its runs, timed or not, include those on the perfect crystal, and the semilocal search for the defect's structures."]}}